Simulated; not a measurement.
{"series": "H that leaves one passivated site, to end in a nearby bond (at H119, a dangling bond on Si, backed by three Si (a centre of the Pb family)) in a stack of Si₂N₂O on Si(001), by the charge", "what_changes": "the charge", "about": "These values are gathered from the members' own records, and the series may have further members that aren't given here. A pair of members is compared in the methods that have both. The methods disagree on it if two put it in opposite orders, each by more than any stated margin, and it's otherwise too close to tell if one is within that margin. Signs are counted likewise. A percentage is null where the mean size is within the margin. Agreement between methods doesn't show that they're right.", "quantities": [{"quantity": "the reverse barrier, in eV", "methods_and_checks": ["Plane-wave PAW DFT, with waves that fade out about a cutoff of 510 eV and end at 561, the one k-point (¼, ¼, ¼) and 0.01 eV of Gaussian smearing. A learned potential proposed each route, and r²SCAN and HSE06 each relaxed its ends and its elastic band, unless a member's note says otherwise. The other hybrids are single points on HSE06's path, and the other functionals on r²SCAN's. Each member has its own lowest route, so the partner atoms can differ, as well as what the series changes. A route has a start and an end. Each is this route's own local minimum, with the reactants or the products side by side, and their lowest form can lie well under it. Against 10 measured activation energies of H₂'s reaction with dangling bonds and of the H's loss, with zero-point terms, HSE06 was 0.35 eV off on average (16% of their size). That missed our marks, but beat predicting no change between like cases. The others' mean misses were: HISS 0.36 eV (17%), r²SCAN 0.39 eV (18%). At the Si and Ge of a channel, its barriers counted from H₂ in the gas were on average 0.33 eV too low (21%), and its energies to free an H atom 0.48 eV too high (18%). Some of the measured barriers count from H₂ dissolved in the oxide, which could move that first error by 0.1 eV (6%) either way. Those are all in Si, SiGe, SiC or SiO₂, and no other material's, passivant's or step's energy was checked."], "members": [{"member": "no added charge", "note": "It breaks Si100–Si109 and Si115–H245. It forms Si100–H245 and Si109–H245. In r²SCAN the path passes a well of at least 0.68 eV, so it is more than one step, and only one of its tops was climbed.", "HSE06": 0.88, "HISS": 0.98, "r²SCAN": 0.87, "RPBE": 0.75}, {"member": "+1", "note": "It breaks Si100–Si109 and Si115–H245. It forms Si100–H245 and Si109–H245.", "HSE06": 0.87, "HISS": 0.98, "r²SCAN": 0.86}], "agreement": {"margin": 0.05, "all methods": {"on_each_member's_sign": {"agree": 2, "disagree": 0}, "on_each_pair's_order": {"agree": 0, "disagree": 0, "too_close_to_tell": 1}}, "HISS against HSE06": {"on_each_member's_sign": {"agree": 2, "disagree": 0}, "on_each_pair's_order": {"agree": 0, "disagree": 0, "too_close_to_tell": 1}, "mean_difference": 0.105, "mean_absolute_difference_as_percent_of_the_mean_size": 12.0, "mean_absolute_difference_in_changes_between_members_as_percent_of_their_mean_size": null}, "r²SCAN against HSE06": {"on_each_member's_sign": {"agree": 2, "disagree": 0}, "on_each_pair's_order": {"agree": 0, "disagree": 0, "too_close_to_tell": 1}, "mean_difference": -0.01, "mean_absolute_difference_as_percent_of_the_mean_size": 1.1, "mean_absolute_difference_in_changes_between_members_as_percent_of_their_mean_size": null}}}, {"quantity": "the top's height over the separated reactants, with the site neutral, any molecule in the gas and any carrier at the band edge of Si, in eV", "methods_and_checks": ["Plane-wave PAW DFT, with waves that fade out about a cutoff of 510 eV and end at 561, the one k-point (¼, ¼, ¼) and 0.01 eV of Gaussian smearing. A learned potential proposed each route, and r²SCAN and HSE06 each relaxed its ends and its elastic band, unless a member's note says otherwise. The other hybrids are single points on HSE06's path, and the other functionals on r²SCAN's. Each member has its own lowest route, so the partner atoms can differ, as well as what the series changes. A route has a start and an end. Each is this route's own local minimum, with the reactants or the products side by side, and their lowest form can lie well under it. Against 10 measured activation energies of H₂'s reaction with dangling bonds and of the H's loss, with zero-point terms, HSE06 was 0.35 eV off on average (16% of their size). That missed our marks, but beat predicting no change between like cases. The others' mean misses were: HISS 0.36 eV (17%), r²SCAN 0.39 eV (18%). At the Si and Ge of a channel, its barriers counted from H₂ in the gas were on average 0.33 eV too low (21%), and its energies to free an H atom 0.48 eV too high (18%). Some of the measured barriers count from H₂ dissolved in the oxide, which could move that first error by 0.1 eV (6%) either way. Those are all in Si, SiGe, SiC or SiO₂, and no other material's, passivant's or step's energy was checked."], "members": [{"member": "no added charge", "note": "It breaks Si100–Si109 and Si115–H245. It forms Si100–H245 and Si109–H245. In r²SCAN the path passes a well of at least 0.68 eV, so it is more than one step, and only one of its tops was climbed.", "HSE06": 2.7, "HISS": 2.95, "r²SCAN": 2.62, "RPBE": 2.44}, {"member": "+1", "note": "It breaks Si100–Si109 and Si115–H245. It forms Si100–H245 and Si109–H245.", "HSE06": 2.18, "HISS": 2.19, "r²SCAN": 2.33}], "agreement": {"margin": 0.05, "all methods": {"on_each_member's_sign": {"agree": 2, "disagree": 0}, "on_each_pair's_order": {"agree": 1, "disagree": 0}}, "HISS against HSE06": {"on_each_member's_sign": {"agree": 2, "disagree": 0}, "on_each_pair's_order": {"agree": 1, "disagree": 0}, "mean_difference": 0.13, "mean_absolute_difference_as_percent_of_the_mean_size": 5.3, "mean_absolute_difference_in_changes_between_members_as_percent_of_their_mean_size": 46.2}, "r²SCAN against HSE06": {"on_each_member's_sign": {"agree": 2, "disagree": 0}, "on_each_pair's_order": {"agree": 1, "disagree": 0}, "mean_difference": 0.035, "mean_absolute_difference_as_percent_of_the_mean_size": 4.7, "mean_absolute_difference_in_changes_between_members_as_percent_of_their_mean_size": 44.2}}}]}